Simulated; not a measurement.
{"formula": "CH3O3PSn", "space_group": "P2_1/c", "property": "lattice thermal conductivity", "of": {"temperature_K": 600}, "method": {"name": "the phonons' Boltzmann equation with three-phonon, four-phonon and isotope scattering, and wave-like tunnelling between branches, on forces from r²SCAN+rVV10", "program": "The DFT code, phono3py 4.13 and FourPhonon 1.3, with our own scripts for the force constants", "known_error": "In our tests near 300 K, some in PBEsol, crystals that were too anharmonic for this method or had imaginary modes came out at 0.3 to 4 times the measured value."}, "notes": ["Wavevectors q are in the reciprocal axes of the conventional cell.", "The values leave out spin–orbit coupling.", "The remaining notes are on the crystal's structure and ground state.", "The gap in r²SCAN+rVV10 is typically 20 to 30% too narrow, by our tests."], "caution": "Some of these results are doubtful; see the notes after them.", "structure": {"cell": {"a": 4.56, "b": 15.077, "c": 6.539, "beta": 100.24}, "sites": [["Sn", "4e", 0.0681, 0.1617, 0.2743], ["H", "4e", 0.2978, 0.5372, 0.6154], ["H", "4e", 0.366, 0.0276, 0.7013], ["H", "4e", 0.3891, 0.1047, 0.9106], ["C", "4e", 0.4882, 0.5738, 0.6996], ["P", "4e", 0.3633, 0.6581, 0.8548], ["O", "4e", 0.151, 0.7176, 0.7063], ["O", "4e", 0.2125, 0.6123, 0.0179], ["O", "4e", 0.3613, 0.212, 0.5409]], "relaxed_in": "r²SCAN+rVV10", "starting_structure": "a measured one from the Crystallography Open Database"}, "values": {"conductivity_W_per_m_K": null}, "ground_state": {"method": "r²SCAN+rVV10", "program": "dft", "energy_above_hull_meV_per_atom": 0, "magnetic_order": "none"}, "notes_on_the_results": {"notes": ["The conductivity isn't settled, since the calculation gives its phonons a mean width of 39.6% of their frequencies, counting none as over 100%, which is too wide for the method, whose limit is 8%. That width may be the method's error, since the crystal has stiff bonds, with phonons up to 3117 cm⁻¹, and where such bonds swing, as in a molecular ion, this method can overstate four-phonon scattering. Without four-phonon scattering, whose calculated rates are unsure once they are so high, the mean width would be 4.1%. The fitted force constants give no imaginary phonon.", "Much of the heat would pass by tunnelling between modes, which this method overestimates in a crystal of weakly bound layers, chains or molecules. The solution itself came to 2.28 W/(m K), as a mean over directions. That and the figures below may be far off, and count as no values. In our tests, crystals that were too anharmonic mostly came out at 0.4 to 0.9 times their measured conductivities, but CuI at 4 times. The force constants were fitted to the forces in 70 randomly displaced supercells, with Born charges found by perturbation theory with r²SCAN.", "By direction, the solution came to 2.71 W/(m K) along a, 1.78 along b and 2.20 along c, and its principal values are 1.78, 2.04 and 3.02. The lowest lies along b. The lowest isn't settled, since much of it is tunnelling between modes, which this method overestimates across weakly bound layers or chains.", "The heat capacity is 2.46 MJ/(m³ K). In displacements as large as classical thermal motion's, the cubic forces are 21% of the harmonic ones. The strongest bonds set that figure, which says little of a loosely held atom. Over all the modes, most of which carry little heat, the phonons' widths are on average 39.6% of their frequencies, and would be 4.1% without four-phonon scattering. Four-phonon collisions make 46% of the scattering of those that carry the heat.", "Half of the heat is carried by phonons below 38 cm⁻¹, and nine tenths below 84, in a spectrum that reaches 3117 and whose widest gap runs from 1442 to 3017. Half is carried by free paths of over 6.3 nm, in modes that hold 0.47% of the heat capacity. Half is carried by phonons that are faster than 2.2 km/s, and half by those that live longer than 3.2 ps. These medians follow whichever modes still carry the heat, so more scattering can raise them.", "By frequency, 54% of the heat is carried below 40 cm⁻¹, and from there, in steps of 20 cm⁻¹, the shares are 27, 8, 3, 1, 0, 1, 1 and 0%, with 5% above 200. By branch, counted from the lowest at each wavevector, the first 6 carry 13, 17, 10, 11, 20 and 11%, and the other 102 together 18%.", "These are the 8 modes with the largest shares of the heat on this mesh of 135 wavevectors, each with its number of equivalent wavevectors, its frequency, speed and lifetime, and their joint share: branch 5 at q = (1/9, 1/3, 0), ×4, 38 cm⁻¹, 3.8 km/s, 3.6 ps, 6.4%; branch 5 at q = (0, 1/3, 1/5), ×4, 38 cm⁻¹, 2.9 km/s, 4.8 ps, 5.8%; branch 4 at q = (1/9, 0, 0), ×2, 36 cm⁻¹, 4.2 km/s, 3.6 ps, 4.5%; branch 5 at q = (1/9, 0, −1/5), ×2, 41 cm⁻¹, 2.9 km/s, 5.2 ps, 3.6%; branch 3 at q = (0, 0, 1/5), ×2, 34 cm⁻¹, 3.3 km/s, 3.2 ps, 3.4%; branch 6 at q = (1/9, 1/3, 0), ×4, 41 cm⁻¹, 2.9 km/s, 3.8 ps, 3.0%; branch 2 at q = (0, 0, 1/5), ×2, 24 cm⁻¹, 2.6 km/s, 4.6 ps, 3.0%; branch 5 at q = (1/9, 1/3, −1/5), ×4, 43 cm⁻¹, 2.8 km/s, 2.7 ps, 2.8%. The modes nearest Γ also stand for the longer waves that the mesh misses, so their shares, and those of the lowest frequencies, depend on the mesh. The four-phonon rates are sampled at random, so the lifetime and share of a mode that is scattered mostly that way can be far off.", "It would be 19% higher without four-phonon scattering, the same with one isotope of each element, and the same by relaxation times, which treat every collision as resisting the flow. Tunnelling between modes gives 85% of it, or 1.9 W/(m K), which is left out of the shares of the heat above. Our own correction for the longest sound waves, which phono3py's mesh samples poorly, gives 3% of the conductivity. In grains of 100 nm, whose walls scatter every phonon, it is 2.25 W/(m K), or 99% as much. That includes 1.9 W/(m K) of tunnelling, which was calculated again with the walls' scattering added to the modes' widths. Of the heat in those grains, tunnelling aside, half is carried below 38 cm⁻¹ and nine tenths below 85, and the lowest three branches carry 39%. Tunnelling isn't calculated again for the mean values without four-phonon scattering and with one isotope of each element, but is held at 1.9 W/(m K).", "By the fitted force constants, the lowest optical mode at Γ is 21 cm⁻¹, moving the atoms mostly along a, with 57% of its kinetic energy on Sn, 22% on O and 14% on P; and the lowest mode of the waves that double the cell, at q = (0, 1/2, 0), is 14 cm⁻¹, with 57% of its kinetic energy on Sn, 23% on O and 14% on P. Under 40 cm⁻¹ the fit can be off by tens of cm⁻¹, and can hide a weak instability. A mode can be low because its atoms are heavy, so these shares needn't show which atom is held most loosely.", "At 600 K its phonons are strongly damped. Heat then also shifts their frequencies, which is left out, and can change the value by a third or more. The widths and the four-phonon share may be too high, and the conductivity too low, since the crystal has stiff bonds, with phonons up to 3117 cm⁻¹, and where such bonds swing, as in a molecular ion, this method can overstate four-phonon scattering. Hydrogen's zero-point motion is large, and its effect on the force constants is left out. In our test, r²SCAN gave LiH 1.5 times its measured conductivity, and NaH 3 times a pressed pellet's.", "In its harmonic spectrum, by frozen waves, a mode at Γ or on the zone's boundary is too soft, beside the calculation's noise, to be sure of its frequency or that it's real."]}, "run_times": {"this_property": ["Drawing of randomly displaced supercells: 4 s on 4 vCPUs (AMD EPYC).", "r²SCAN+rVV10 single point, 74 runs: from 5 s (108 atoms, 2 k-points) to 38 s (180 atoms, 6 k-points) on 16 vCPUs, summing to 17 min.", "r²SCAN DFPT permittivity and Born charges with their ground state (36 atoms, 20 k-points, further k-points of its own for the field's response): 17 s on 16 vCPUs (AMD EPYC).", "phono3py and FourPhonon, phonon Boltzmann transport with three-phonon scattering and randomly sampled four-phonon processes, after a fit of force constants to given forces (36 atoms, 135 three-phonon q-points): 9.4 min on 16 vCPUs (AMD EPYC).", "Together these used 7.1 vCPU-hours."]}}